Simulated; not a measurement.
{"formula": "TmCu2Ge2", "space_group": "I4/mmm", "property": "electron–phonon coupling and superconductivity", "method": {"name": "Harmonic phonons and their coupling to the electrons by linear response in r²SCAN, without spin–orbit coupling, and then the isotropic Eliashberg equations, with an assumed μ* of 0.13, the conventional value (arXiv:cond-mat/9604124), which we take at the phonons' root mean square energy", "program": "our DFT code", "known_error": "In our tests on 39 superconductors it gave 0.3 to 5.5 times the measured transition temperature, and typically 1.3 times, on 20 its λ was typically 1.5 times the value inferred from experiment, and a few metals that hardly superconduct, or don't, got transitions of up to 12 K, but no crystal in those tests has 4f moments."}, "notes": ["The mesh of phonons stands for a supercell 11 Å wide. The electrons' smearing of 0.4 eV, with which the phonons were calculated, can hide a weak charge-density wave. For the sums over the Fermi surface, the phonons and their coupling were interpolated onto a much denser mesh.", "The 4f moments of Tm, which would break the pairs and could remove any transition, are left out.", "A transition temperature of zero means that none was found down to 0.1 K.", "The remaining notes are on the crystal's structure and ground state.", "Tm is calculated as trivalent, with its 4f electrons held in the core, so their moment and levels are left out. Its PAW file is pslibrary's, regenerated with an added f projector that was set by agreement with VASP."], "caution": "The crystal's structure or ground state is in some doubt; see the notes after the results.", "values": {"electron_phonon_coupling_lambda": 0.25, "lambda_by_the_element_that_moves": {"Tm": 0.07, "Cu": 0.09, "Ge": 0.09}, "three_lowest_branches_share_of_lambda_percent": 39, "most_strongly_coupled_share_of_the_zone_that_gives_half_of_lambda_percent": 36, "superconducting_temperature_without_4f_moments_K": 0.0, "superconducting_temperature_at_other_mu_star_without_4f_moments_K": {"0.10": 0, "0.16": 0}, "superconducting_temperature_anisotropic_without_4f_moments_K": 0.0, "sommerfeld_coefficient_with_phonon_enhancement_mJ_per_K2_per_mol_of_formula_units": 2.8, "states_of_both_spins_at_fermi_level_per_eV_per_atom": 0.19, "plasma_energy_eV": 4.7, "root_mean_square_fermi_speed_1e6_m_per_s": 0.85, "coupling_weighted_logarithmic_mean_phonon_energy_meV": 13, "coupling_weighted_root_mean_square_phonon_energy_meV": 16, "lambda_times_mean_square_phonon_energy_meV2": 66, "phonon_energy_below_which_half_of_lambda_lies_meV": 11, "highest_phonon_energy_meV": 36}, "structure": {"cell": {"a": 3.984, "c": 10.262}, "sites": [["Tm", "2a", 0, 0, 0], ["Cu", "4d", 0, 0.5, 0.25], ["Ge", "4e", 0, 0, 0.382]], "relaxed_in": "r²SCAN", "starting_structure": "a calculated one from the Materials Project"}, "ground_state": {"method": "r²SCAN", "program": "our DFT code", "energy_above_hull_meV_per_atom": 0, "magnetic_order_without_4f_moments": "none"}, "notes_on_the_results": {"notes": ["With an eighth of the points on the mesh for the Fermi surface, λ comes out within 1%. The full mesh's density of states is within 3% of the converged one. The phonons' own mesh wasn't refined. At q = (0.5, 0, 0.5) in the reciprocal axes of the cell that is given, where a distortion would double the primitive cell, the phonons are merely interpolated, so an instability there could be missed.", "The remaining notes are on the crystal's structure and ground state.", "Learned potentials relaxed some other structures of this formula and put them higher, and DFT didn't calculate them, so one may still be lower."]}, "run_times": {"this_property": ["Our DFT code, r²SCAN single point, 2 runs (5 atoms): 7 s (128 k-points) and 14 s (1,125 k-points) on 4 vCPUs (AMD EPYC).", "Our DFT code, r²SCAN relaxation (5 atoms, 512 k-points, 4 steps): 12 s on 4 vCPUs (AMD EPYC).", "Our DFT code, r²SCAN DFPT electron–phonon coupling with its ground state, Boltzmann resistivity and Eliashberg equations (5 atoms, 432 k-points, 16-point q-mesh, 8,192-point fine k- and q-mesh): 48 min on 16 vCPUs (AMD EPYC).", "Together these used 13 vCPU-hours."]}}